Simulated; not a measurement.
{"formula": "CoNi3As2", "space_group": "Ibam", "property": "relaxed structure and formation energy", "method": {"name": "r²SCAN", "program": "dft", "known_error": "On magnetic metals in our tests, it missed measured formation enthalpies by 0.08 eV per atom and volumes by 2% on average. Its competing phases and elements may have used any of our builds. Put on one zero, their energies agreed within 0.13 meV per atom in nine of ten, but about one magnetic run in fifty ended in another state."}, "notes": ["A learned potential took the relaxation's first steps, and DFT finished it. No distortion of lower symmetry was looked for, except any that an order of spins or orbitals brings, so the crystal may be unstable against one.", "The hull is built from a list of measured and predicted phases of these elements, in the same method. Most of those were relaxed by a learned potential and then loosely by DFT, which in a few left the potential's cell as it was.", "In our tests the cohesive energies of 22 transition metals missed by 0.4 eV per atom on average, and a compound carries its elements' errors in proportion.", "The states at the Fermi level are averaged over about 0.1 eV.", "A label such as Ni1 counts that element's sites, in the structure's order.", "Our list of phases has no other structure of this formula, so none was compared.", "r²SCAN puts the magnetic metals Cr, Fe and Co too low in energy beside many of their compounds, so one that has been made can seem unstable, most of all where that element is among its competing phases. In our tests, the formation energies of CoSb, Co₂P, Zr₂Co, HfCo₂, FeGe, FeSi and Cr₃Si lay about 0.1 to 0.2 eV per atom above measured ones, but those of Pt's alloys with Cr or Fe (CrPt₃, FePt, FePt₃ and Fe₃Pt) lay about as far below."], "caution": "Some of these results are doubtful; see the notes after them.", "structure": {"cell": {"a": 5.049, "b": 11.465, "c": 5.084}, "sites": [["Co", "4a", 0, 0, 0.25], ["Ni", "4b", 0.5, 0, 0.25], ["Ni", "8j", 0.245, 0.3303, 0], ["As", "8j", 0.2414, 0.1316, 0]], "relaxed_in": "r²SCAN", "before_relaxation": {"source": "a calculated one from the Alexandria database", "space_group": "Ibam", "cell": {"a": 5.099, "b": 11.609, "c": 5.127}, "sites": [["Co", "4a", 0, 0, 0.25], ["Ni", "4b", 0.5, 0, 0.25], ["Ni", "8j", 0.2433, 0.3304, 0], ["As", "8j", 0.2404, 0.1322, 0]]}}, "values": {"formation_energy_eV_per_atom": -0.178, "energy_above_hull_meV_per_atom": 71, "cohesive_energy_eV_per_atom": 4.25, "band_gap_eV": 0.0, "states_at_fermi_level_per_eV_per_atom": 0.54, "unenhanced_sommerfeld_coefficient_mJ_per_K2_per_mol_of_atoms": 1.28, "density_g_per_cm3": 8.69, "volume_Å3_per_atom": 12.26, "magnetic_order": "antiferromagnetic", "kind_of_order_is_decided_in_this_method": false, "net_moment_μB_per_formula_unit": 0.0, "dimensions_of_bonding": 3, "is_polar": false, "nearest_neighbours_Å": {"Ni–As": 2.28, "Co–As": 2.32}, "neighbours": {"Co": "4 As at 2.32 Å, 6 Ni (2 at 2.52 and 4 at 2.66 Å) and 2 Co at 2.54 Å [CoAs₄ tetrahedron, angles 99 to 117°]", "Ni1": "4 As at 2.37 Å, 2 Co at 2.52 Å and 6 Ni (2 at 2.54 and 4 at 2.63 Å) [NiAs₄ tetrahedron, angles 101 to 115°]", "Ni2": "5 As (1 at 2.28, 1 at 2.54 and 3 at 2.58 Å), 2 Ni at 2.63 Å and 2 Co at 2.66 Å", "As": "7 Ni at 2.28 to 2.58 Å and 2 Co at 2.32 Å"}, "lowest_mixture_of_other_formulas": [{"formula": "Ni11As8", "space_group": "P4_12_12", "share_of_atoms": 0.792, "formation_energy_eV_per_atom": -0.309, "structure_is_from": "the Materials Project"}, {"formula": "Co3Ni", "space_group": "P6_3/mmc", "share_of_atoms": 0.167, "formation_energy_eV_per_atom": -0.021, "structure_is_from": "the Materials Project"}, {"formula": "Co", "share_of_atoms": 0.042}], "energy_above_that_mixture_meV_per_atom": 71}, "notes_on_the_results": {"notes": ["Through its 4 As, Co shares edges with 2 Co and 6 Ni, and corners with 16 Ni. Through its 4 As, Ni1 shares edges with 2 Co and 6 Ni, and corners with 4 Co and 12 Ni (Ni–As–Ni 129 to 131°). Through its 5 As, Ni2 shares edges with 2 Co and 10 Ni, and corners with 6 Co and 10 Ni (Ni–As–Ni 129 to 160°).", "The formation energy is relative to ferromagnetic fcc Co (lower in r²SCAN than its usual form), ferromagnetic fcc Ni and black As (not its usual form).", "The relaxed crystal is itself among the listed phases, one from Alexandria.", "The magnetic order is undecided, since the lowest states are too close to rank with confidence. DFT often gives a metal weak moments that the real one lacks, so this one's may not be real."]}, "run_times": {"relaxation_and_ground_state": ["The learned potential PET-OMat, first guess at the structure, which DFT may not use (12 atoms): 10 s on 4 vCPUs (AMD EPYC).", "r²SCAN single point, 6 runs (12 atoms): from 15 s (320 k-points, light settings) to 28 s (600 k-points) on 4 vCPUs (AMD EPYC), summing to 1.9 min.", "r²SCAN single point, 9 runs (spin-polarised): from 10 s (12 atoms, 320 k-points, light settings) to 1.7 min (24 atoms, 216 k-points, light settings) on 16 vCPUs (AMD EPYC), summing to 7.8 min.", "r²SCAN relaxation (12 atoms, 256 k-points, 6 steps): 15 s on 16 vCPUs (AMD EPYC).", "r²SCAN single point with band energies (12 atoms, 600 k-points, bands at 258 k-points, spin-polarised): 65 s on 16 vCPUs (AMD EPYC).", "Together these used 2.6 vCPU-hours."]}}